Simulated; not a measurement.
{"formula": "LaRhSi2", "space_group": "R-3m", "property": "electric field gradients and quadrupole couplings", "method": {"name": "r²SCAN", "program": "dft", "known_error": "In our tests on 74 crystals, 83 quadrupole couplings of various elements lay typically 10% from the measured ones, and within 25% four times in five, though small ones can be far off."}, "notes": ["The gradients are for atoms at rest. Vzz is the tensor's principal value of largest size. A coupling is the size of eQVzz/h, for the isotope's tabulated quadrupole moment Q (Stone, IAEA, INDC(NDS)-0833, 2021)."], "caution": "Some of these results are doubtful; see the notes after them.", "values": {"sites": {"La": {"Vzz_1e21_V_per_m2": 1.27, "asymmetry": 0.01, "Vzz_axis": "along c (towards a neighbouring Si)", "isotope": "139La", "quadrupole_coupling_size_MHz": 6.34, "highest_NQR_line_MHz": 1.36}, "Rh": {"Vzz_1e21_V_per_m2": 4.64, "asymmetry": 0.01}, "Si": {"Vzz_1e21_V_per_m2": 0.83, "asymmetry": 0.01}}}, "structure": {"cell": {"a": 4.095, "c": 16.015}, "sites": [["La", "3a", 0, 0, 0], ["Rh", "3b", 0, 0, 0.5], ["Si", "6c", 0, 0, 0.206]], "relaxed_in": "r²SCAN", "starting_structure": "a calculated one from the Alexandria database"}, "ground_state": {"method": "r²SCAN", "program": "dft", "energy_above_hull_meV_per_atom": 25, "magnetic_order": "none"}, "notes_on_the_results": {"notes": ["At Rh and Si, a coarser mesh of k-points may change the gradient by up to a quarter, or by 0.04 × 10²¹ V/m² where it is small.", "The remaining notes are on the crystal's structure and ground state.", "The crystal's relaxation began in space group C2/m with 4 atoms in the primitive cell, and ended within 0.03 Å of the higher symmetry of space group R-3m.", "Another structure of this formula, one built by analogy with a form of PrRhSi₂, in space group Cmcm, lies 20 meV per atom below the crystal."]}, "run_times": {"this_property": ["r²SCAN single point with electric field gradients, 2 runs (4 atoms): 31 s (5,200 k-points) and 44 s (13,122 k-points) on 16 vCPUs (Intel Xeon)."]}}